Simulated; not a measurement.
{"formula": "CaCr2O4", "space_group": "Pmmn", "property": "electronic permittivity and Born charges", "method": {"name": "HSE06 perturbation theory, with the ions held, on the structure from r²SCAN+U (U = 1 eV on Cr), in its magnetic order", "program": "dft", "known_error": "In our tests of HSE06 on 15 magnetic insulators, beside four in which it gave no value or didn't finish, the electronic permittivity was typically 6% from the measured one, and no crystal's mean error was much over 10%, except in two compounds of Eu, whose values were 20 and 51% too high."}, "notes": ["The indices and the reflectance, at normal incidence, hold well below the gap and above the vibrations, and the polarisability is by Clausius and Mossotti's relation. A single permittivity is a mean over directions, and the single index and the reflectance follow from the mean electronic permittivity. The principal indices are listed lowest first, and the birefringence is their spread.", "Tensors have x along a and y in the plane of a and b, and a Born tensor is that of the atom at its site's listed position, with a row for each direction of the field. An element's sites are numbered in the structure's order.", "The structure's stability wasn't tested in HSE06.", "The remaining notes are on the crystal's structure and ground state.", "A real form can lie above another if it is made at high pressure or temperature. DFT can also misrank two forms, as r²SCAN puts rutile above anatase, and hcp Co above bcc.", "In our tests on oxides, the gap in r²SCAN with a U missed measured ones by 0.5 eV on average, and was about as often too wide as too narrow.", "r²SCAN+U can choose the wrong magnetic order, or give one to a crystal that really has none."], "structure": {"origin_choice": 2, "cell": {"a": 5.852, "b": 11.034, "c": 5.075}, "sites": [["Ca", "2a", 0.25, 0.25, 0.1488], ["Ca", "2b", 0.25, 0.75, 0.4619], ["Cr", "4c", 0, 0, 0], ["Cr", "4e", 0.25, 0.0088, 0.5101], ["O", "4e", 0.25, 0.0985, 0.8439], ["O", "4e", 0.25, 0.5881, 0.18], ["O", "8g", 0.0031, 0.6006, 0.6647]], "relaxed_in": "r²SCAN+U (U = 1 eV on Cr)", "starting_structure": "a measured one from the Crystallography Open Database"}, "values": {"electronic_permittivity": 3.96, "refractive_index": 1.99, "principal_refractive_indices": [1.837, 2.058, 2.069], "birefringence": 0.232, "reflectance_below_the_gap": 0.11, "electronic_polarisability_Å3_per_formula_unit": 9.72, "electronic_permittivity_tensor": [[4.24, 0, 0], [0, 3.38, 0], [0, 0, 4.28]], "born_charges_e": [{"site": "Ca1", "mean": 2.6, "tensor": [[1.99, 0, 0], [0, 3.7, 0], [0, 0, 2.12]]}, {"site": "Ca2", "mean": 2.58, "tensor": [[2.03, 0, 0], [0, 3.67, 0], [0, 0, 2.03]]}, {"site": "Cr1", "mean": 2.87, "tensor": [[3.64, 0.05, 0.2], [0.02, 1.49, 0.04], [0.23, -0.12, 3.48]]}, {"site": "Cr2", "mean": 2.84, "tensor": [[3.39, 0, 0], [0, 1.55, -0.04], [0, 0.11, 3.57]]}, {"site": "O1", "mean": -2.08, "tensor": [[-2.21, 0, 0], [0, -1.61, -0.26], [0, -0.24, -2.41]]}, {"site": "O2", "mean": -2.1, "tensor": [[-2.24, 0, 0], [0, -1.56, -0.22], [0, -0.24, -2.51]]}, {"site": "O3", "mean": -2.06, "tensor": [[-2.29, 0.04, 0.1], [-0.01, -1.77, 0], [0.13, 0, -2.1]]}]}, "ground_state": {"method": "r²SCAN+U", "program": "dft", "energy_above_hull_meV_per_atom": 11, "magnetic_order": "antiferromagnetic"}, "notes_on_the_results": {"notes": ["The remaining notes are on the crystal's structure and ground state.", "The crystal lies 11 meV per atom above another structure of this formula, a measured one (COD 2002210) in space group Pnma."]}, "run_times": {"this_property": ["HSE06 single point (56 atoms, 4 k-points, spin-polarised): 57 s on 16 vCPUs (AMD EPYC).", "HSE06 DFPT permittivity and Born charges with their ground state (56 atoms, 4 k-points, further k-points of its own for the field's response, spin-polarised): 12 min on 32 vCPUs (AMD EPYC).", "Together these used 6.8 vCPU-hours."]}}